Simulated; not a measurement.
{"formula": "Ag2GeSe2S", "space_group": "Cmc2_1", "property": "quasiparticle band gap", "method": {"name": "G₀W₀ from r²SCAN with the DFT code's correction for the incomplete basis, without phonons or spin–orbit coupling, but for the values that name the coupling", "program": "The DFT code, with the basis correction from", "known_error": "In our tests on 29 compounds of Ag, G₀W₀ from r²SCAN with the basis correction and the self-energy's diagonal alone missed 16 measured band gaps by 0.2 eV on average (by 7% in the median) and by 0.4 at worst, and was too wide in 4 and too narrow in 12. It lay from 0.27 eV below to 0.70 eV above the 13 measured optical gaps, which excitons can lower, and differed from them by 9% in the median. Spin–orbit coupling was included in those tests."}, "notes": ["For the gap with spin–orbit coupling, each band edge is moved as the coupling moves it in r²SCAN.", "Coordinates of k are in the reciprocal axes of the conventional cell."], "values": {"band_gap_eV": 1.27, "gap_type": "indirect", "valence_top_at": "zone-boundary point k = (1, 0, 0)", "conduction_bottom_at": "Γ", "least_direct_gap_eV": 1.49, "least_direct_gap_at": "Γ", "numerical_error_eV": 0.25, "quasiparticle_weight_at_valence_top": 0.75, "quasiparticle_weight_at_conduction_bottom": 0.77, "gap_between_the_same_states_in_r²SCAN_eV": 0.49, "gap_between_the_same_states_with_bare_exchange_eV": 6.7, "band_gap_with_spin_orbit_eV": 1.26, "least_direct_gap_with_spin_orbit_eV": 1.46}, "structure": {"cell": {"a": 12.096, "b": 7.22, "c": 6.564}, "sites": [["Ag", "8b", 0.1376, 0.1498, 0], ["Ge", "4a", 0, 0.3439, 0.475], ["Se", "8b", 0.1633, 0.1955, 0.3924], ["S", "4a", 0, 0.3657, 0.8344]], "relaxed_in": "r²SCAN+rVV10", "starting_structure": "a calculated one from the Alexandria database"}, "ground_state": {"method": "r²SCAN+rVV10", "program": "dft", "energy_above_hull_meV_per_atom": 31, "band_gap_eV": 0.47, "magnetic_order": "none"}, "notes_on_the_results": {"notes": ["G₀W₀ starts from r²SCAN without rVV10, whose gap on this structure is 0.49 eV.", "On 64 k-points, with the screening and the empty bands cut off at 100 eV, G₀W₀'s gap is an unconverged 1.00 eV between the final edge states. Extrapolating the mesh, from 27 and 64 points, changes that by +0.05 eV. The DFT code's own correction for the incomplete basis, taken from two further runs on that finer mesh, one without it and one with it and with the program's own choice of bands and screening cutoff, changes it by +0.22 eV. The numerical error is about ±0.25 eV, mostly from the basis. The basis's share of that error isn't measured for this crystal, but is taken as 40% of the correction, and at least 0.25 eV.", "The compact d levels of Ag converge very slowly with the basis in GW, so where they form a band edge, the gap rests on the DFT code's correction for that basis, and may be off by a few tenths of an eV.", "Spin–orbit coupling changes r²SCAN's gap by under 0.02 eV.", "As is usual, this G₀W₀ takes only the self-energy's diagonal, and linearises the quasiparticle equation. The weights Z are from the runs without the basis correction.", "The DFT code gives the quasiparticle levels and their correction for the basis, and our own scripts extrapolate them in k-points and interpolate them onto a denser mesh of k-points."]}, "run_times": {"this_property": ["G₀W₀@r²SCAN quasiparticle energies with their ground state (12 atoms, 8 k-points, 741 bands, 100 eV screening cutoff): 33 s on 4 vCPUs (AMD EPYC).", "G₀W₀@r²SCAN quasiparticle energies with their ground state (12 atoms, 3×3×3 k-mesh, 741 bands, 100 eV screening cutoff): 24 s on 16 vCPUs (AMD EPYC).", "G₀W₀@r²SCAN quasiparticle energies with their ground state (12 atoms, 64 k-points, 741 bands, 100 eV screening cutoff): 58 s on 60 vCPUs (Intel Xeon).", "r²SCAN+rVV10 single point with band energies, 3 runs (12 atoms, 96 k-points): from 18 s (bands at 1 k-point) to 20 s (bands at 7 k-points) on 4 vCPUs (AMD EPYC), summing to 57 s.", "G₀W₀@r²SCAN quasiparticle energies without the basis correction, with their ground state (12 atoms, 64 k-points, 741 bands, 100 eV screening cutoff): 7.4 min on 4 vCPUs (Intel Xeon).", "G₀W₀@r²SCAN quasiparticle energies with the basis correction, with their ground state (12 atoms, 64 k-points, 468 bands, 100 eV screening cutoff): 6.5 min on 4 vCPUs (Intel Xeon).", "r²SCAN single point, 2 runs (12 atoms): 14 s (36 k-points) and 29 s (120 k-points) on 4 vCPUs (AMD EPYC).", "r²SCAN single point with band energies (12 atoms, 96 k-points, bands at 93 k-points): 29 s on 16 vCPUs (AMD EPYC).", "r²SCAN single point with band energies (12 atoms, 96 k-points, bands at 8 k-points): 24 s on 4 vCPUs (AMD EPYC).", "r²SCAN+SOC single point with band energies (12 atoms, 60 k-points, with a search for the band edges over many further k-points): 33 s on 16 vCPUs (AMD EPYC).", "r²SCAN single point with band energies (12 atoms, 96 k-points, bands at 1 k-point): 15 s on 4 vCPUs (AMD EPYC).", "Together these used 2.5 vCPU-hours."]}}